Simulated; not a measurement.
{"formula": "KClO4", "space_group": "F-43m", "property": "second-order optical susceptibility", "method": {"name": "r²SCAN perturbation theory to third order, for the electrons at low frequency with the ions held", "program": "The DFT code, with our own scripts for the figures over directions", "known_error": "In our tests on 17 crystals with gaps over 1.5 eV in r²SCAN, a main entry was typically 15% from the one measured with infrared light and at worst 3 times it, in NaNO₂, and small entries were far rougher."}, "notes": ["The response has local fields but no excitons, and keeps r²SCAN's own gap, which is about 6.0 eV on its k-mesh, though a mesh can miss the band edges.", "d is half of χ⁽²⁾, in Voigt's notation with x, y and z along a, b and c. Symmetry, and Kleinman's at low frequency, gives the entries that aren't listed, and all change sign in the inverted crystal.", "A powder's d is Kurtz and Perry's root mean square over orientations, which ignores phase matching. The largest d is a size, without its sign.", "Miller's ratio is the powder's d over the cube of the mean linear susceptibility.", "A direction in square brackets is a lattice vector's.", "The remaining notes are on the crystal's structure and ground state.", "A real form can lie above another if it is made at high pressure or temperature. DFT can also misrank two forms, as r²SCAN puts rutile above anatase, and hcp Co above bcc.", "The gap in r²SCAN is typically 20 to 30% too narrow, by our tests."], "caution": "Some of these results are doubtful; see the notes after them.", "values": {"powder_d_pm_per_V": 0.43, "largest_d_with_pump_and_harmonic_polarised_alike_pm_per_V": 0.59, "light_polarised_for_that_d": "along [111]", "d_pm_per_V": {"d14": -0.51}, "refractive_index": 1.43, "miller_ratio_pm_per_V": 0.381}, "measured": ["Measured on KClO4 (orthorhombic, Pnma): refractive index 1.4737 (at 589 nm, single value).", "Measured on KClO4 (orthorhombic, Pnma): refractive index 1.4737.", "Measured on KClO4 (Pnma): refractive index 1.4724 (at 589 nm, tabulated value at the sodium D line)."], "structure": {"cell": {"a": 7.459}, "sites": [["K", "4a", 0, 0, 0], ["Cl", "4b", 0.5, 0.5, 0.5], ["O", "16e", 0.3877, 0.3877, 0.3877]], "relaxed_in": "r²SCAN", "starting_structure": "a calculated one from the Materials Project"}, "ground_state": {"method": "r²SCAN", "program": "dft", "energy_above_hull_meV_per_atom": 86, "magnetic_order": "none"}, "notes_on_the_results": {"notes": ["A vibration at Γ is imaginary, at 90i cm⁻¹, so in r²SCAN the crystal would distort, unless zero-point motion or heat holds it. The values are for the structure as it stands.", "The remaining notes are on the crystal's structure and ground state.", "Another structure of this formula, a measured one (COD 9011079) in space group Pnma, lies 58 meV per atom below the crystal."]}, "run_times": {"this_property": ["r²SCAN DFPT Raman tensors and χ⁽²⁾ with their ground state (6 atoms, 3×3×3 k-mesh, 4×4×4 k-mesh for the density and further k-points of its own for the field's response): 12 s on 16 vCPUs (Intel Xeon)."]}}